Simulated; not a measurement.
{"formula": "HfTi2Se6", "space_group": "P-31m", "property": "electric field gradients and quadrupole couplings", "method": {"name": "r²SCAN+rVV10", "program": "dft", "known_error": "In our tests on 74 crystals, 83 quadrupole couplings of various elements lay typically 10% from the measured ones, and within 25% four times in five, though small ones can be far off."}, "notes": ["The gradients are for atoms at rest. Vzz is the tensor's principal value of largest size. A coupling is the size of eQVzz/h, for the isotope's tabulated quadrupole moment Q (Stone, IAEA, INDC(NDS)-0833, 2021).", "Spin–orbit coupling is left out, which can move the gradients at and beside Hf. In our tests it moved some heavy elements' by next to nothing, and Bi's in Bi₂Se₃ by over half."], "caution": "Some of these results are doubtful; see the notes after them.", "structure": {"cell": {"a": 6.271, "c": 6.118}, "sites": [["Hf", "1a", 0, 0, 0], ["Ti", "2c", "1/3", "2/3", 0], ["Se", "6k", 0.3435, 0, 0.2503]], "relaxed_in": "r²SCAN+rVV10", "starting_structure": "a calculated one from the Alexandria database"}, "values": {"sites": {"Hf": {"Vzz_1e21_V_per_m2": -7.05, "asymmetry": 0.0, "isotope": "177Hf", "quadrupole_coupling_size_MHz": 575, "highest_NQR_line_MHz": 123}, "Ti": {"Vzz_1e21_V_per_m2": -1.92, "asymmetry": 0.0, "Vzz_axis": "along c", "isotope": "49Ti", "quadrupole_coupling_size_MHz": 11.5, "highest_NQR_line_MHz": 2.46}, "Se": {"Vzz_1e21_V_per_m2": -3.37, "asymmetry": 0.71}}}, "ground_state": {"method": "r²SCAN+rVV10", "program": "dft", "energy_above_hull_meV_per_atom": 13, "magnetic_order": "none"}, "notes_on_the_results": {"notes": ["At Hf and Se, a coarser mesh of k-points may change the gradient by up to a quarter, or by 0.04 × 10²¹ V/m² where it is small.", "The remaining notes are on the crystal's structure and ground state.", "The ground state's bands, in r²SCAN+rVV10, touch or overlap only slightly, and that functional can close a real gap.", "Spin–orbit coupling takes the ground state's density of states at the Fermi level from 0.05 to 0.10 per eV per atom."]}, "run_times": {"this_property": ["r²SCAN+rVV10 single point with electric field gradients, 2 runs (9 atoms): 15 s (1,100 k-points) and 19 s (2,366 k-points) on 16 vCPUs (AMD EPYC)."]}}